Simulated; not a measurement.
{"formula": "Ca3V2O8", "space_group": "R-3m", "property": "spin–orbit splittings at the band edges", "method": {"name": "r²SCAN with spin–orbit coupling", "program": "dft", "known_error": "In our tests on 11 semiconductors with no atom heavier than tellurium, r²SCAN's split-off energies were typically 5% under the measured ones (in Carrier and Wei, arXiv:cond-mat/0403409), while its gaps are usually too narrow, and its spin splittings have had only one test against measurement (Sakano et al., arXiv:1205.3005)."}, "notes": ["The bands, and so the gap, were made self-consistent with spin–orbit coupling, with no atom moved.", "The crystal has an inversion, which with time reversal keeps every level twofold, so no band's spins are split.", "Coordinates of k are in the reciprocal axes of the conventional cell.", "The remaining notes are on the crystal's structure and ground state.", "In our tests on thirteen oxides of pentavalent V, the gap in r²SCAN was from 13% narrower than the measured one to 30% wider, and more often wider."], "values": {"r²SCAN_gap_without_the_coupling_eV": 3.87, "r²SCAN_gap_with_the_coupling_eV": 3.87, "valence_top_at": "Γ", "conduction_bottom_at": "zone-boundary point k = (0.5, 0, 0.5)", "valence_spin_splitting_meV": 0, "valence_spin_splitting_coefficient_α_eV_Å": 0, "conduction_spin_splitting_meV": 0, "conduction_spin_splitting_coefficient_α_eV_Å": 0}, "measured": ["Measured on Ca3(VO4)2 (R3c): optical gap 3.5 eV (fundamental absorption boundary, optical absorption)."], "structure": {"cell": {"a": 5.523, "c": 18.821}, "sites": [["Ca", "3a", 0, 0, 0], ["Ca", "6c", 0, 0, 0.1962], ["V", "6c", 0, 0, 0.4038], ["O", "6c", 0, 0, 0.3145], ["O", "18h", 0.1642, 0.8358, 0.1005]], "relaxed_in": "r²SCAN", "starting_structure": "a calculated one from the Materials Project"}, "ground_state": {"method": "r²SCAN", "program": "dft", "energy_above_hull_meV_per_atom": 2, "magnetic_order": "none"}, "notes_on_the_results": {"notes": ["Without the coupling, neither edge is a threefold level that lies clear of the other bands, so no split-off energy is given."]}, "run_times": {"this_property": ["r²SCAN+SOC single point with band energies (13 atoms, 4×4×4 k-mesh, with a search for the band edges over many further k-points): 7 s on 16 vCPUs (AMD EPYC)."]}}